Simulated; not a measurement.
{"formula": "CoIr3", "space_group": "P-6m2", "property": "electric field gradients and quadrupole couplings", "method": {"name": "r²SCAN", "program": "dft", "known_error": "In our tests on 74 crystals, none a known magnet or with a U, 83 quadrupole couplings lay typically 10% from the measured ones, but small ones can be far off, and in four salts with nearly degenerate d orbitals Fe's Mössbauer splittings were mostly 1.6 to 3 times too large."}, "notes": ["Spin–orbit coupling is left out, which can move the gradients at and beside Ir. In our tests it moved some heavy elements' by next to nothing, and Bi's in Bi₂Se₃ by over half.", "The gradients are those of the magnetic state, whose order, uneven filling of the orbitals or slight distortion can give a site a gradient or an asymmetry that the structure's symmetry forbids. An NQR line leaves out the hyperfine field of that order, which would split it.", "The remaining notes are on the crystal's structure and ground state.", "r²SCAN puts the magnetic metals Cr, Fe and Co too low in energy beside many of their compounds, so one that has been made can seem unstable, most of all where that element is among its competing phases.", "r²SCAN can give a metal moments that are too large, or that the real one lacks, and can choose the wrong order."], "caution": "Some of these results are doubtful; see the notes after them.", "values": {"sites": null}, "structure": {"cell": {"a": 2.7, "c": 8.592}, "sites": [["Co", "1a", 0, 0, 0], ["Ir", "1b", 0, 0, 0.5], ["Ir", "2h", "1/3", "2/3", 0.2393]], "relaxed_in": "r²SCAN", "starting_structure": "a calculated one from the Alexandria database"}, "ground_state": {"method": "r²SCAN", "program": "dft", "energy_above_hull_meV_per_atom": 48, "magnetic_order": "antiferromagnetic", "kind_of_order_is_decided_in_this_method": false}, "notes_on_the_results": {"notes": ["The gradients are for atoms at rest. Vzz is the tensor's principal value of largest size, in 10²¹ V/m², and η its asymmetry. C_Q is the size of eQVzz/h, for ¹⁹¹Ir, which has spin 3/2 and Q = +816 mb (Stone, IAEA, INDC(NDS)-0833, 2021). A site's number counts its element's sites in the structure's order. None is given as a value, since a gradient at Ir didn't settle.", "At Ir1, Vzz = +3.70 along c and η = 0, so ¹⁹¹Ir has C_Q = 73.1 MHz and its NQR line at 36.6 MHz. A coarser mesh of k-points changes it by 13%.", "The gradient at Ir2 didn't settle, since its Vzz of about +0.76 changes by 0.22 on a coarser mesh of k-points.", "By Löwdin's projections, Ir1's d orbitals hold 7.87 electrons, and dxy + dx²−y² − (dxz + dyz)/2 − dz² is +0.02, with z along the axis of Vzz. These counts move charge from anions to cations, so they compare only between sites with like neighbours, and to about 0.03 electron. A positive imbalance makes Vzz more positive, but uneven p orbitals, which aren't counted, often outweigh it.", "Vzz at other sites: Co −1.72.", "At another element's site that isn't called unsure, a coarser mesh of k-points may change the gradient by up to a quarter, or by 0.04 × 10²¹ V/m² where it is small.", "The remaining notes are on the crystal's structure and ground state.", "Another structure of this formula, one built by analogy with a form of NiIr₃, in space group I4/mmm, lies 45 meV per atom below the crystal.", "The magnetic order is undecided, since the lowest states are too close to rank with confidence."]}, "run_times": {"this_property": ["r²SCAN single point with electric field gradients, 2 runs (8 atoms, spin-polarised, 800 eV cutoff): 95 s (2,116 k-points) and 2.6 min (4,500 k-points) on 16 vCPUs (AMD EPYC).", "r²SCAN single point (8 atoms, 2,500 k-points, spin-polarised): 46 s on 16 vCPUs (AMD EPYC).", "Together these used 79 vCPU-minutes."]}}